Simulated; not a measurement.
{"formula": "Ta9VO25", "space_group": "I-4", "property": "infrared spectrum", "method": {"name": "r²SCAN, from the harmonic vibrations at Γ and the Born charges", "program": "dft", "known_error": "In our tests of r²SCAN on 200 measured infrared and Raman lines of 41 crystals, half of the frequencies were within 1.6% and nine in ten within 7%, soft ones worst, but no intensity was compared with a measurement."}, "notes": ["By symmetry, the optical modes are 24A, seen in Raman spectra alone; and 26B + 26E, seen in both Raman and infrared spectra.", "The lines are at their harmonic, transverse frequencies. Stability away from Γ wasn't calculated. Only some are described one by one, mostly the strongest. Intensities are areas, averaged over directions and for a mole of the formula as it's written. A relative one has the largest as 100, and is null where symmetry forbids the line. Brackets give the direction of the field that is absorbed. Only the main shares of the kinetic energy are given. A line with no motion named may still stretch bonds.", "The values leave out spin–orbit coupling.", "The remaining notes are on the crystal's structure and ground state.", "In our tests on thirteen oxides of pentavalent V, the gap in r²SCAN was from 13% narrower than the measured one to 30% wider, and more often wider."], "structure": {"cell": {"a": 15.733, "c": 3.828}, "sites": [["Ta", "2a", 0, 0, 0], ["Ta", "8g", 0.1033, 0.2201, 0.9982], ["Ta", "8g", 0.1184, 0.6764, 0.997], ["V", "2c", 0, 0.5, 0.25], ["O", "2b", 0, 0, 0.5], ["O", "8g", 0.0113, 0.7211, 0.9953], ["O", "8g", 0.0521, 0.1157, 0], ["O", "8g", 0.0562, 0.4274, 0.4887], ["O", "8g", 0.1128, 0.2524, 0.4973], ["O", "8g", 0.1475, 0.6585, 0.5023], ["O", "8g", 0.1766, 0.7833, 0.0066]], "relaxed_in": "r²SCAN", "starting_structure": "a calculated one from the Materials Project"}, "values": {"infrared_active_lines": 52, "strongest_line_cm-1": 738, "its_intensity_km_per_mol": 14901, "total_intensity_km_per_mol": 70114, "highest_polar_longitudinal_frequency_cm-1": 1023, "lines": [{"frequency_cm-1": 28, "symmetry": "B (∥ c)", "relative_intensity": 2, "raman_active": true, "kinetic_energy": "Ta 95%"}, {"frequency_cm-1": 169, "symmetry": "E (⊥ c)", "relative_intensity": 30, "raman_active": true, "kinetic_energy": "Ta 48%, O 46%"}, {"frequency_cm-1": 223, "symmetry": "E (⊥ c)", "relative_intensity": 36, "raman_active": true, "kinetic_energy": "O 58%, Ta 40%"}, {"frequency_cm-1": 232, "symmetry": "B (∥ c)", "relative_intensity": 25, "raman_active": true, "kinetic_energy": "O 81%, Ta 18%"}, {"frequency_cm-1": 522, "symmetry": "B (∥ c)", "relative_intensity": 71, "raman_active": true, "kinetic_energy": "O 97%", "motion": "stretches Ta–O"}, {"frequency_cm-1": 542, "symmetry": "B (∥ c)", "relative_intensity": 19, "raman_active": true, "kinetic_energy": "O 99%", "motion": "stretches Ta–O"}, {"frequency_cm-1": 676, "symmetry": "E (⊥ c)", "relative_intensity": 41, "raman_active": true, "kinetic_energy": "O 91%", "motion": "stretches Ta–O"}, {"frequency_cm-1": 738, "symmetry": "E (⊥ c)", "relative_intensity": 100, "raman_active": true, "kinetic_energy": "O 85%", "motion": "stretches Ta–O"}, {"frequency_cm-1": 861, "symmetry": "E (⊥ c)", "relative_intensity": 34, "raman_active": true, "kinetic_energy": "O 87%", "motion": "stretches Ta–O"}, {"frequency_cm-1": 1030, "symmetry": "A", "relative_intensity": null, "raman_active": true, "kinetic_energy": "O 97%", "motion": "stretches Ta–O"}], "all_absorbing_lines_cm-1": [28, 60, 78, 83, 93, 103, 124, 136, 151, 166, 169, 172, 180, 195, 210, 217, 223, 232, 239, 242, 251, 257, 259, 263, 271, 274, 286, 305, 315, 323, 356, 370, 398, 410, 411, 447, 458, 467, 485, 510, 522, 542, 653, 661, 676, 696, 733, 738, 861, 904, 1008, 1022], "their_relative_intensities": [2, 0, 0, 2, 0, 0, 3, 4, 0, 0, 30, 3, 8, 1, 8, 4, 36, 25, 1, 14, 11, 2, 0, 3, 1, 0, 1, 1, 0, 13, 0, 0, 0, 0, 5, 1, 16, 4, 0, 0, 71, 19, 0, 1, 41, 2, 2, 100, 34, 1, 0, 0]}, "ground_state": {"method": "r²SCAN", "program": "dft", "energy_above_hull_meV_per_atom": 0, "magnetic_order": "none"}, "notes_on_the_results": {"notes": ["The Born charges, as means over directions and each element's atoms, are 7.49 for Ta, 4.68 for V and −2.89 for O."]}, "run_times": {"this_property": ["r²SCAN DFPT Γ-point phonons, permittivity and Born charges with their ground state (35 atoms, 24 k-points, 160-point k-mesh for the field's response in a reduced basis): 72 min on 16 vCPUs (AMD EPYC)."]}}